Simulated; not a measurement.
{"material": "amorphous Al₅₇Si₃₁Ge₁₂ oxide", "family": "silicate glasses and oxynitrides", "design": {"base": "Al", "second": "Si", "second_percent": 31, "third": "Ge", "third_percent": 12, "fourth": null, "fourth_percent": 0, "nitrogen": 0}, "nominal_atomic_percent": {"Al": 20.99, "Ge": 4.42, "O": 63.17, "Si": 11.42}, "method": "One cell of this glass, which learned potentials quenched from the melt and DFT then relaxed. One cell's values scatter about the glass's. Springs kept the hot anions from pairing. So fast a quench leaves more disorder than a real glass has, and the composition may really crystallise or unmix. VASP then calculated the cells in r²SCAN+rVV10 at one k-point, without spin. A cell counts as relaxed if no force is over 0.15 eV/Å. A learned potential proposes how the ions follow a strain or a field, and directions in which it slides are pinned. That can leave one cell's modulus a fifth too high. The moduli are Voigt's averages, an upper bound. Neighbours are counted within 1.32 times the cation's usual distance to its three nearest anions, and their means are over the cations. The mean bond length averages each kind of bond's median. The formation energy is from the elements' crystals and molecules, whose runs had their own cutoff and k-meshes, with no correction. The electrons' responses are plain r²SCAN's. The spectrum is of independent electrons on a finer mesh, with the empty bands raised by HSE06's shift. Tauc's line is fitted where α is 30,000 to 200,000 per cm, and no gap is given where it ends well below the cells' lowest transitions. The index is at 633 nm, from ε∞ in a finite field, with that spectrum's dispersion.", "check_against_measurements": {"summary": "Against measurements on dense films and bulk glasses of oxides and oxynitrides, this method's mean error, and its root-mean-square error in a change, were: density 1% low and 5% (45 cases); Young's modulus 18% low and 21% (29 cases); index 1% high and 3% (34 cases); dielectric constant κ 3% low and 37% (76 cases); Tauc gap 13% low and 23% (31 cases, and 1 with no value). Over amorphous materials of all sorts, they were 1% high and 2% for 50 bond lengths, and 1% high and 13% for 53 coordination numbers. No formation energy or thermal conductivity was compared.", "properties": {"density": {"bar": "met", "least_change_taken_as_resolved": "12%"}, "Young's modulus": {"bar": "missed, with an error in a change of 21% (23% among films), against a bar of 11% and 64% for predicting no change", "least_change_taken_as_resolved": "26%"}, "refractive index": {"bar": "missed, with an error in a change of 4.1% among films, against a bar of 3.5% and 19% for predicting no change", "least_change_taken_as_resolved": "7%"}, "dielectric constant κ": {"bar": "missed, with an error in a change of 37% (45% among films), against a bar of 15% and 90% for predicting no change", "least_change_taken_as_resolved": "57%"}, "Tauc gap": {"bar": "missed, with an error in a change of 23%, against a bar of 9% and 39% for predicting no change", "least_change_taken_as_resolved": "26%"}, "mean bond length": {"bar": "missed, with an error in a change of 2.7% among films, against a bar of 2% and 22% for predicting no change", "least_change_taken_as_resolved": "4%"}, "mean coordination number": {"bar": "missed, with an error in a change of 13% (15% among films), against a bar of 10% and 69% for predicting no change", "least_change_taken_as_resolved": "17%"}}}, "atoms_in_the_cell": {"Al": 20, "Ge": 5, "O": 62, "Si": 11}, "density_g_per_cm3": 3.126, "youngs_modulus_gpa": 110.793, "mean_coordination": 4.222, "mean_bond_length_angstrom": 1.741, "formation_energy_ev_per_atom": -2.903, "static_dielectric_constant": 7.199, "refractive_index": 1.631, "tauc_gap_ev": 5.232, "bulk_modulus_gpa": 85.777, "shear_modulus_gpa": 43.119, "electronic_dielectric_constant": 2.624, "hse06_gap_between_levels_at_gamma_ev": 5.428, "failures": [], "structure_from_the_learned_potential": {"cubic_cell_side_angstrom": 10.547, "positions_angstrom": {"Al": [[7.351, 2.393, 3.265], [1.229, 5.719, 3.334], [1.259, 8.965, 4.123], [10.499, 7.817, 2.018], [1.506, 9.699, 10.258], [3.039, 2.817, 9.679], [6.246, 6.679, 1.611], [10.144, 2.478, 3.622], [10.15, 1.3, 6.753], [4.51, 5.609, 9.675], [2.988, 7.192, 5.71], [4.847, 9.868, 6.682], [4.806, 1.054, 4.22], [3.561, 4.498, 4.898], [7.772, 1.137, 0.678], [3.473, 7.765, 8.381], [8.735, 10.008, 3.219], [2.669, 7.326, 1.0], [4.816, 2.151, 1.304], [1.214, 9.366, 7.328]], "Ge": [[9.366, 5.194, 8.223], [8.712, 5.336, 2.689], [6.709, 3.758, 8.462], [2.773, 1.66, 6.484], [10.532, 1.783, 9.758]], "O": [[0.429, 4.281, 4.15], [7.749, 8.888, 7.426], [10.314, 5.851, 2.18], [6.546, 7.107, 5.877], [2.369, 6.574, 7.458], [0.324, 0.094, 9.428], [1.118, 8.198, 0.679], [1.213, 7.478, 3.225], [9.043, 0.18, 6.08], [6.518, 7.964, 0.476], [0.437, 5.329, 8.905], [1.266, 0.574, 6.63], [3.692, 3.507, 0.912], [8.709, 3.597, 3.164], [6.029, 2.244, 4.303], [7.976, 8.899, 4.588], [8.741, 8.918, 9.874], [6.579, 2.107, 1.65], [10.265, 2.523, 5.482], [1.394, 2.668, 10.224], [8.553, 6.692, 8.501], [10.306, 8.561, 7.748], [3.04, 4.571, 9.022], [10.365, 9.432, 3.179], [6.205, 7.347, 3.22], [1.57, 8.546, 5.776], [3.813, 8.399, 1.718], [9.599, 4.948, 6.479], [4.916, 10.323, 8.332], [6.316, 10.349, 5.899], [4.02, 8.345, 6.795], [8.422, 6.272, 4.172], [2.506, 10.029, 3.39], [3.147, 2.063, 8.073], [1.025, 1.704, 2.951], [7.925, 10.126, 1.597], [6.228, 2.127, 8.074], [3.355, 6.996, 9.967], [4.4, 5.639, 5.945], [6.846, 0.48, 9.961], [8.792, 7.873, 1.747], [9.289, 1.898, 0.438], [8.727, 1.219, 3.471], [3.878, 0.491, 5.712], [8.347, 4.036, 9.024], [2.167, 0.249, 0.914], [1.479, 4.151, 6.818], [2.312, 9.116, 8.733], [4.512, 1.642, 10.176], [10.001, 2.254, 8.152], [5.62, 4.265, 9.68], [6.622, 4.754, 7.021], [3.081, 2.829, 5.225], [2.406, 5.69, 1.859], [7.403, 5.371, 1.606], [3.766, 1.526, 2.636], [5.165, 10.065, 3.425], [5.108, 6.589, 8.258], [2.291, 5.741, 4.766], [4.808, 5.795, 1.035], [3.7, 7.942, 4.296], [4.278, 4.419, 3.306]], "Si": [[0.217, 4.083, 5.774], [1.825, 5.168, 8.077], [3.794, 4.815, 1.863], [7.774, 9.773, 6.092], [2.247, 0.828, 2.393], [8.895, 8.275, 8.396], [5.702, 6.064, 6.804], [5.612, 0.981, 9.089], [7.228, 7.338, 4.428], [7.904, 8.707, 0.679], [4.006, 8.998, 3.182]]}}, "structure_relaxed_by_dft": {"cubic_cell_side_angstrom": 10.539, "positions_angstrom": {"Al": [[7.346, 2.392, 3.285], [1.232, 5.713, 3.32], [1.26, 8.948, 4.112], [10.49, 7.806, 2.007], [1.502, 9.703, 10.247], [3.051, 2.813, 9.677], [6.233, 6.68, 1.606], [10.137, 2.474, 3.624], [10.146, 1.302, 6.759], [4.505, 5.602, 9.67], [2.991, 7.18, 5.713], [4.842, 9.855, 6.683], [4.807, 1.044, 4.231], [3.551, 4.498, 4.901], [7.777, 1.158, 0.686], [3.474, 7.768, 8.388], [8.73, 9.998, 3.208], [2.655, 7.316, 1.005], [4.816, 2.134, 1.312], [1.218, 9.341, 7.305]], "Ge": [[9.357, 5.18, 8.201], [8.701, 5.331, 2.692], [6.689, 3.744, 8.439], [2.767, 1.659, 6.488], [10.528, 1.807, 9.767]], "O": [[0.439, 4.271, 4.128], [7.736, 8.89, 7.415], [10.301, 5.858, 2.177], [6.541, 7.108, 5.873], [2.368, 6.576, 7.461], [0.306, 0.109, 9.451], [1.112, 8.196, 0.664], [1.243, 7.475, 3.19], [9.026, 0.198, 6.081], [6.502, 7.968, 0.474], [0.43, 5.328, 8.903], [1.264, 0.562, 6.636], [3.698, 3.491, 0.917], [8.696, 3.597, 3.19], [6.019, 2.247, 4.321], [7.966, 8.902, 4.579], [8.73, 8.904, 9.858], [6.574, 2.104, 1.666], [10.282, 2.513, 5.477], [1.406, 2.684, 10.228], [8.538, 6.683, 8.47], [10.296, 8.561, 7.733], [3.041, 4.567, 9.018], [10.356, 9.412, 3.181], [6.2, 7.348, 3.214], [1.569, 8.519, 5.761], [3.812, 8.374, 1.723], [9.599, 4.947, 6.453], [4.928, 10.293, 8.337], [6.296, 10.338, 5.877], [4.013, 8.337, 6.795], [8.429, 6.28, 4.175], [2.51, 10.015, 3.393], [3.159, 2.055, 8.076], [1.025, 1.695, 2.956], [7.925, 10.13, 1.585], [6.187, 2.119, 8.033], [3.345, 6.986, 9.964], [4.383, 5.645, 5.95], [6.87, 0.519, 9.94], [8.781, 7.877, 1.747], [9.291, 1.929, 0.464], [8.72, 1.215, 3.472], [3.872, 0.484, 5.715], [8.329, 4.026, 9.005], [2.183, 0.243, 0.915], [1.483, 4.147, 6.818], [2.303, 9.118, 8.722], [4.517, 1.634, 10.175], [10.012, 2.275, 8.149], [5.606, 4.25, 9.666], [6.608, 4.74, 6.993], [3.076, 2.831, 5.226], [2.403, 5.67, 1.848], [7.383, 5.364, 1.612], [3.766, 1.526, 2.649], [5.166, 10.061, 3.41], [5.113, 6.584, 8.259], [2.279, 5.742, 4.767], [4.805, 5.786, 1.03], [3.717, 7.935, 4.306], [4.283, 4.429, 3.314]], "Si": [[0.231, 4.079, 5.758], [1.822, 5.166, 8.079], [3.798, 4.803, 1.863], [7.761, 9.777, 6.082], [2.252, 0.823, 2.396], [8.884, 8.265, 8.378], [5.697, 6.063, 6.799], [5.61, 0.98, 9.079], [7.226, 7.34, 4.425], [7.893, 8.709, 0.671], [4.01, 8.985, 3.182]]}}, "run_times": ["melt and quench on the learned potential PET-MAD-S 1.6 (with VASP's single points, to correct its pressure), 6 runs (98 to 103 atoms): 4,988 to 10,825 s each on 4 vCPUs (AMD EPYC).", "r²SCAN+rVV10 relaxation in VASP, 6 runs (98 to 103 atoms): 311 to 520 s each on 16 vCPUs (AMD EPYC).", "r²SCAN response to a field in VASP, 4 runs (98 to 103 atoms): 432 to 952 s each on 16 vCPUs (AMD EPYC, Intel Xeon).", "r²SCAN+rVV10 force constants in VASP, 4 runs (98 to 103 atoms): 639 to 1,505 s each on 16 vCPUs (AMD EPYC).", "r²SCAN+rVV10 elastic constants in VASP, 6 runs (98 to 103 atoms): 835 to 2,206 s each on 16 vCPUs (AMD EPYC).", "HSE06 levels in VASP, 4 runs (98 to 103 atoms): 96 to 212 s each on 16 vCPUs (AMD EPYC).", "r²SCAN optical spectrum in VASP, 4 runs (98 to 103 atoms): 315 to 493 s each on 16 vCPUs (AMD EPYC, Intel Xeon)."]}